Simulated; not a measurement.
{"formula": "Al2CS", "space_group": "I-42d", "property": "point defect", "of": {"defect": "S on Al's site"}, "method": {"name": "r²SCAN supercell at one k-point, searched from several starting structures in PBEsol, corrected for its size, and set against HSE06's band edges", "program": "VASP 6.6.1, with our DFT code for the band edges and the permittivity, and pydefect 0.10.1 for the correction", "known_error": "This sort of defect wasn't checked systematically, but donors' levels deeper than 0.1 eV were 0.4 eV from measured ones on average, and anion vacancies' 0.6 eV; formation energies were 0.5 eV off for Schottky and Frenkel pairs, nearly all in halides, and a like calculation of neutral oxygen vacancies was 0.8 eV off."}, "notes": ["Charges from +3 to −1 were calculated, in a supercell of 64 atoms whose images lie 10.0 Å apart. There, at one mean-value k-point, away from Γ, VASP relaxed 20 defect structures with PBEsol, and then, with r²SCAN, the best at each charge that the defect held. A relaxation stops, often at its first step in the second functional, once it is predicted to gain under 4 meV more in the first or 8 meV in the second, and that gain is counted. One that runs out of steps may have up to 50 meV left. The size correction (after Kumagai and Oba) uses a static permittivity of 8.9 to 10.4 by axis.", "Aligned by the mean electrostatic potential, HSE06's valence-band top lies 0.47 eV below r²SCAN's, and its conduction-band bottom 0.01 eV below r²SCAN's, whose gap is 2.07 eV with the supercell's settings. Unless it is said below, a deep level stays put while those edges move, so its depth changes by that edge's shift.", "The remaining notes are on the crystal's structure and ground state.", "The gap in r²SCAN is typically 20 to 30% too narrow, by our tests."], "caution": "Some of these results are doubtful; see the notes after them.", "values": {"host_band_gap_eV": 2.52, "stable_charges": [3, 2, 1, 0, -1], "transition_levels": [{"charges": "+3/+2", "above_valence_band_eV": 0.03, "below_conduction_band_eV": 2.5}, {"charges": "+2/+1", "above_valence_band_eV": 0.39, "below_conduction_band_eV": 2.14}, {"charges": "+1/0", "above_valence_band_eV": 1.14, "below_conduction_band_eV": 1.39}, {"charges": "0/-1", "above_valence_band_eV": 1.92, "below_conduction_band_eV": 0.6}], "formation_energy_with_fermi_level_at_valence_band_top_eV": {"+3": 3.69, "+2": 3.71, "+1": 4.1, "0": 5.24, "-1": 7.16}, "formation_energy_with_fermi_level_in_mid_gap_eV": 5.24, "growth_for_these_energies": {"favours_the_defect": "most", "chemical_potentials_from_elements_at_0_K_eV": {"S": -1.92, "Al": -0.48}, "in_equilibrium_with": ["elemental C", "solid Al₄CS₄ from our own calculations"]}, "opposite_growth": {"chemical_potentials_from_elements_at_0_K_eV": {"S": -2.36, "Al": 0.0}, "in_equilibrium_with": ["elemental Al", "solid Al₄C₃ from the Materials Project"], "adds_to_formation_energy_eV": 0.91}, "unpaired_electrons": {"+3": 0, "+2": 1, "+1": 0, "0": 1, "-1": 0}, "capture_of_a_carrier": {"charge_before": 1, "captures": "electron", "zero_phonon_line_eV": 1.39, "relaxation_energy_eV": 0.49, "mean_phonon_energy_meV": 59, "huang_rhys_factor": null, "classical_barrier_to_nonradiative_capture_eV": 0.42, "emission_peak_if_radiative_eV": 0.9, "emission_width_at_300_K_eV": 0.44}}, "structure": {"cell": {"a": 5.015, "c": 9.68}, "sites": [["Al", "8d", 0.1762, 0.25, 0.125], ["C", "4a", 0, 0, 0], ["S", "4b", 0, 0, 0.5]], "relaxed_in": "r²SCAN", "starting_structure": "a calculated one from the Open Quantum Materials Database"}, "ground_state": {"method": "r²SCAN", "program": "our DFT code", "energy_above_hull_meV_per_atom": 0, "magnetic_order": "none"}, "notes_on_the_results": {"notes": ["At a charge of +3, it has 2 C at 1.69 Å and 2 S at 2.39 Å, where Al had 2 C at 1.95 Å and 2 S at 2.38 Å. At a charge of +2, with one unpaired electron and 68% of the atoms' spin on three S, it has 2 C at 1.72 Å and 1 S at 2.52 Å, where Al had 2 C at 1.95 Å and 2 S at 2.38 Å (of which 1 S is now 2.64 Å away). At a charge of +1, it has 2 C at 1.73 Å and 1 S at 2.57 Å, where Al had 2 C at 1.95 Å and 2 S at 2.38 Å (of which 1 S is now 3.26 Å away), and lies 0.8 Å off the site. At a charge of 0, with one unpaired electron and 48% of the atoms' spin on one S, it has 2 C at 1.79 Å, where Al had 2 C at 1.95 Å and 2 S at 2.38 Å (of which 2 S are now 2.75 to 3.15 Å away), and lies 0.7 Å off the site. At a charge of −1, it has 2 C at 1.86 Å, where Al had 2 C at 1.95 Å and 2 S at 2.38 Å (of which 2 S are now 2.82 to 3.12 Å away), and lies 0.6 Å off the site.", "At a charge of +1 the defect can capture an electron from the conduction-band bottom, which frees 1.39 eV. The atoms then move, by 6.5 amu^½ Å in mass-weighted distance, and give 0.49 eV to phonons, so the emission peaks at 0.90 eV. Of that relaxation, 0.11 eV is the correction for the cell's size, mostly for the ions' polarisation beyond it. The motion and its forces are only those within the cell. By the forces that set off that motion, the phonons' mean energy is 59 meV, and so the Huang–Rhys factor is 8.2. That makes the band 0.40 eV wide at half its height in the cold, and 0.44 eV at 300 K. The two states' parabolas cross 0.42 eV up, which is the classical barrier to capture without light. Any error in HSE06's gap passes into these energies. Stiff modes rule the phonons' mean energy, and far softer ones the atoms' motion, so that Huang–Rhys factor can't be trusted. In our tests in GaN, this method's emission peaks were 0.15 to 0.9 eV too low.", "That near the valence-band top, and at so high a charge, (+3/+2) may not lie in the gap at all, given the error of the correction for the cell's size.", "The size correction reaches 1.6 eV, so the energy at a charge of +3 is less sure. The level (+3/+2) lies inside r²SCAN's own valence band, and would leave the gap if it moved with that edge to HSE06's. The level (+2/+1) lies inside r²SCAN's own valence band, and would leave the gap if it moved with that edge to HSE06's. Only the nearest neighbours are listed, so longer bonds may be left out. HSE06 often makes so wide a gap too narrow, by a few tenths of an eV or, in the widest, by over 2 eV, so levels may lie further from one edge or both than is given, and one just inside the true gap may be missed. The edges' error also passes into the formation energies of charged states, and of those with a shallow or localised carrier."]}, "run_times": {"this_property": ["Our DFT code, r²SCAN single point (8 atoms, 75 k-points): 3 s on 4 vCPUs (AMD EPYC 9R45).", "Our DFT code, HSE06 single point with band energies (8 atoms, 75 k-points, bands at 2 k-points): 16 s on 16 vCPUs (Intel Xeon).", "Our DFT code, r²SCAN single point with band energies (8 atoms, 147 k-points, bands at 4 k-points): 3 s on 4 vCPUs (AMD EPYC 9R45).", "Our DFT code, r²SCAN DFPT Γ-point phonons, permittivity and Born charges with their ground state (8 atoms, 128 k-points, further k-points of its own for the field's response): 12 s on 16 vCPUs (Intel Xeon).", "pydefect, finite-size charge corrections, 23 runs: 2 to 3 s each on 4 vCPUs, summing to 60 s.", "Its runs, timed or not, include those on the perfect crystal, and any on an element, but not those behind its hull of competing phases."]}}